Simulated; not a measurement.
{"formula": "Pb5S2I6", "space_group": "C2/m", "property": "an insulator's gap by self-consistent GW, the same whatever the starting functional", "method": {"name": "QSGW, starting from the crystal as relaxed in r²SCAN+rVV10", "program": "VASP 6.6.1; our DFT code", "as_run": ["QSGW, by VASP on top of our DFT code's G₀W₀, on the structure that r²SCAN+rVV10 relaxed in our DFT code, without spin–orbit coupling or phonons. Starting from HSE06, the levels and orbitals are iterated in both G and the screening."], "by_quantity": ["band gap, least direct gap: QSGW"], "in_general": "Quasiparticle self-consistent GW iterates the levels and orbitals until they reproduce themselves, so it doesn't depend on the starting functional. Its screening lacks the attraction between electrons and holes and is too weak, so its gaps were 0.55 eV wider than measured ones on average over 154 crystals (Großmann and colleagues, 2025). Spin–orbit coupling and phonons, which both narrow gaps, are left out. Our DFT code calculates the first step and VASP the further cycles. Our own scripts extrapolate the first step in plane waves and k-points, add the cycles' change, corrected for their coarse mesh, and interpolate onto denser bands."}, "notes": ["QSGW, by VASP on top of our DFT code's G₀W₀, on the structure that r²SCAN+rVV10 relaxed in our DFT code, without spin–orbit coupling or phonons. Starting from HSE06, the levels and orbitals are iterated in both G and the screening."], "structure": {"cell": {"a": 14.4, "b": 4.451, "c": 14.642, "beta": 98.04}, "sites": [["Pb", "2a", 0, 0, 0], ["Pb", "4i", 0.127, 0, 0.4637], ["Pb", "4i", 0.216, 0, 0.7606], ["S", "4i", 0.281, 0, 0.5951], ["I", "4i", 0.1193, 0, 0.2036], ["I", "4i", 0.3633, 0, 0.0645], ["I", "4i", 0.4268, 0, 0.3557]], "relaxed_in": "r²SCAN+rVV10", "starting_structure": "a measured one from the Crystallography Open Database"}, "values": {"band_gap_by_QSGW_in_eV": 3.26, "least_direct_gap_by_QSGW_in_eV": 3.26}, "notes_on_the_results": {"notes": ["Band gap by QSGW: 3.26 eV, direct, at the zone-boundary point k = (1, 0, 0). Here k is in the reciprocal axes of the conventional cell.", "Between the two edge states HSE06 gives a gap of 2.46 eV, one step of GW from it gives 2.90 and QSGW gives 3.26.", "Spin–orbit coupling narrows r²SCAN's gap by 0.52 eV, which isn't included."], "on_the_method": {"caveats": ["The numerical error is about ±0.25 eV, its largest part from interpolating between the mesh's k-points."], "uncertainty_of_the_calculation": {"band gap": "0.25 eV"}}}, "run_times": {"this_calculation": ["Our DFT code, G₀W₀@HSE06 quasiparticle energies with their ground state (13 atoms, 5 k-points, 1,147 bands, 100 eV screening cutoff): 33 s on 16 vCPUs (Intel Xeon).", "Our DFT code, G₀W₀@HSE06 quasiparticle energies with their ground state (13 atoms, 15 k-points, 1,147 bands, 100 eV screening cutoff): 68 s on 60 vCPUs (AMD EPYC).", "Our DFT code, G₀W₀@r²SCAN quasiparticle energies with their ground state, 2 runs (13 atoms, 3 k-points): 22 s (1,147 bands, 100 eV screening cutoff) and 39 s (1,247 bands, 105 eV screening cutoff) on 4 vCPUs (Intel Xeon).", "Our DFT code, G₀W₀@r²SCAN quasiparticle energies with their ground state (13 atoms, 3 k-points, 2,348 bands, 165 eV screening cutoff): 99 s on 16 vCPUs (Intel Xeon).", "Our DFT code, G₀W₀@r²SCAN quasiparticle energies with their ground state (13 atoms, 3 k-points, 4,535 bands, 260 eV screening cutoff): 1.9 min on 60 vCPUs (AMD EPYC).", "Our DFT code, r²SCAN+rVV10 single point with band energies (13 atoms, 24 k-points, bands at 4 k-points): 9 s on 4 vCPUs (Intel Xeon).", "Our DFT code, r²SCAN single point, 2 runs (13 atoms): 9 s (24 k-points) and 20 s (80 k-points) on 4 vCPUs (AMD EPYC).", "Our DFT code, r²SCAN single point with band energies (13 atoms, 24 k-points, bands at 63 k-points): 8 s on 16 vCPUs (AMD EPYC).", "Our DFT code, r²SCAN single point with band energies (13 atoms, 24 k-points, bands at 10 k-points): 10 s on 4 vCPUs (AMD EPYC).", "Our DFT code, r²SCAN+SOC single point with band energies (13 atoms, 24 k-points, with a search for the band edges over many further k-points): 16 s on 16 vCPUs (AMD EPYC)."]}}